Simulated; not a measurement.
{"formula": "Sr4Au5Ge2", "space_group": "P2/m", "property": "electric field gradients and quadrupole couplings", "method": {"name": "r²SCAN", "program": "dft", "known_error": "These runs use's own PAW data, which differ from the ground state's."}, "notes": ["The gradients are for atoms at rest. Vzz is the tensor's principal value of largest size. A coupling is the size of eQVzz/h, for the isotope's tabulated quadrupole moment Q (Stone, IAEA, INDC(NDS)-0833, 2021). A site's number counts its element's sites in the structure's order.", "Spin–orbit coupling is left out, which can move the gradients at and beside Au. In our tests it moved some heavy elements' by next to nothing, and Bi's in Bi₂Se₃ by over half."], "caution": "Some of these results are doubtful; see the notes after them.", "structure": {"cell": {"a": 7.549, "b": 4.394, "c": 8.562, "beta": 91.67}, "sites": [["Sr", "2m", 0.2338, 0, 0.3805], ["Sr", "2m", 0.2744, 0, 0.8682], ["Au", "1b", 0, 0.5, 0], ["Au", "2n", 0.0854, 0.5, 0.6494], ["Au", "2n", 0.3516, 0.5, 0.1285], ["Ge", "2n", 0.4335, 0.5, 0.6274]], "relaxed_in": "r²SCAN", "starting_structure": "a calculated one from the Alexandria database"}, "values": {"sites": {"Sr1": {"Vzz_1e21_V_per_m2": 3.12, "asymmetry": 0.85, "isotope": "87Sr", "quadrupole_coupling_size_MHz": 23.0, "highest_NQR_line_MHz": 3.6}, "Sr2": {"Vzz_1e21_V_per_m2": 5.45, "asymmetry": 0.8, "isotope": "87Sr", "quadrupole_coupling_size_MHz": 40.2, "highest_NQR_line_MHz": 6.34}, "Au1": {"Vzz_1e21_V_per_m2": 34.8, "asymmetry": 0.59, "Vzz_axis": "along b", "isotope": "197Au", "quadrupole_coupling_size_MHz": 460, "highest_NQR_line_MHz": 243}, "Au2": {"Vzz_1e21_V_per_m2": 33.6, "asymmetry": 0.44, "Vzz_axis": "along b", "isotope": "197Au", "quadrupole_coupling_size_MHz": 444, "highest_NQR_line_MHz": 229}, "Au3": {"Vzz_1e21_V_per_m2": -36.4, "asymmetry": 0.69, "Vzz_axis": "at 16° to its shortest bond (to Ge)", "isotope": "197Au", "quadrupole_coupling_size_MHz": 482, "highest_NQR_line_MHz": 259}, "Ge": {"Vzz_1e21_V_per_m2": 3.22, "asymmetry": 0.2, "isotope": "73Ge", "quadrupole_coupling_size_MHz": 15.3, "highest_NQR_line_MHz": 2.54}}}, "ground_state": {"method": "r²SCAN", "program": "dft", "energy_above_hull_meV_per_atom": 89, "magnetic_order": "none"}, "notes_on_the_results": {"notes": ["By Löwdin's projections in the DFT code, Au1's d orbitals hold 9.70 electrons, and dxy + dx²−y² − (dxz + dyz)/2 − dz² is −0.03, with z along the axis of Vzz; Au2's d orbitals hold 9.68 electrons, and dxy + dx²−y² − (dxz + dyz)/2 − dz² is +0.01, with z along the axis of Vzz; Au3's d orbitals hold 9.68 electrons, and dxy + dx²−y² − (dxz + dyz)/2 − dz² is +0.06, with z along the axis of Vzz. These counts move charge from anions to cations, so they compare only between sites with like neighbours, and to about 0.03 electron. A positive imbalance makes Vzz more positive, but uneven p orbitals, which aren't counted, often outweigh it.", "The gradient at Au1, Au2 and Au3 is less sure than the known error says. Those of linear gold(I) were 11 to 38% too small, and those of square-planar gold(III) up to 1.9 mm/s off, most of all where the measured one is near zero.", "At Sr1, Sr2 and Ge, a coarser mesh of k-points may change the gradient by up to a quarter, or by 0.04 × 10²¹ V/m² where it is small.", "Where the asymmetry is near 1, Vzz's sign and axis say little."]}, "run_times": {"this_property": ["r²SCAN single point with electric field gradients (11 atoms, 672 k-points): 2.1 min on 4 vCPUs (Intel Xeon).", "r²SCAN single point with electric field gradients on a coarser k-mesh as a check (11 atoms, 320 k-points): 39 s on 4 vCPUs (Intel Xeon).", "r²SCAN single point (11 atoms, 320 k-points): 28 s on 16 vCPUs (Intel Xeon).", "Together these used 18 vCPU-minutes."]}}